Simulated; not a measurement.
{"formula": "AgB2O4", "space_group": "I-42d", "property": "lattice thermal conductivity", "of": {"temperature_K": 600}, "method": {"name": "the phonons' Boltzmann equation with three-phonon, four-phonon and isotope scattering but none by spins, and wave-like tunnelling between branches, on forces from r²SCAN", "program": "The DFT code, phono3py 4.13 and FourPhonon 1.3, with our own scripts for the force constants", "known_error": "Our test against measurement left out runs that failed such a check."}, "notes": ["The crystal is taken as perfectly ordered, and any mixing of its elements on one kind of site, as in a solid solution, would usually lower the conductivity, and greatly if their masses differ widely.", "An element's sites are numbered in the order in which the structure lists them.", "Wavevectors q are in the reciprocal axes of the conventional cell. After ≡ comes the shortest equivalent one.", "The remaining notes are on the crystal's structure and ground state.", "r²SCAN can choose the wrong magnetic order, or give one to a crystal that really has none."], "caution": "Some of these results are doubtful; see the notes after them.", "structure": {"cell": {"a": 11.909, "c": 5.828}, "sites": [["Ag", "4a", 0, 0, 0], ["Ag", "8d", 0.4194, 0.25, 0.125], ["B", "8d", 0.9997, 0.25, 0.125], ["B", "16e", 0.1492, 0.6851, 0.4451], ["O", "8d", 0.2448, 0.25, 0.125], ["O", "8d", 0.5944, 0.25, 0.125], ["O", "16e", 0.0694, 0.6685, 0.2531], ["O", "16e", 0.0724, 0.1821, 0.2794]], "relaxed_in": "r²SCAN", "starting_structure": "a guess, made by putting other elements into another crystal's structure, and relaxing or resizing it with learned potentials"}, "values": {"conductivity_W_per_m_K": null}, "ground_state": {"method": "r²SCAN", "program": "dft", "energy_above_hull_meV_per_atom": 0, "magnetic_order": "ferrimagnetic", "kind_of_order_is_decided_in_this_method": false}, "notes_on_the_results": {"notes": ["Those differ slightly, which adds to the error of any difference between the runs, and can by itself fail a check.", "The conductivity isn't settled, since the mesh of phonons is too coarse for it.", "The solution itself came to 6.71 W/(m K), as a mean over directions. That and the figures below may be far off, and count as no values. The force constants were fitted to the forces in 36 randomly displaced supercells, with Born charges found by perturbation theory with PBEsol+U, on the crystal as relaxed in that, with a U of 5 eV on Ag.", "By direction, the solution came to 6.23 W/(m K) in the plane of a and b, and 7.67 along c.", "The forces are those of the ferrimagnetic state that was calculated, at 0 K. Its spins then have less symmetry than the crystal, so the fit averages the force constants over their domains, and misses the harmonic forces by 0.4%. Heat that the spins carry is left out, and so is their scattering of phonons. That scattering would lower the lattice's part, above all where the spins are disordered. In our test at 300 K, MnF₂, MnO and MnTe, and NiO and Fe₂O₃ with a U, came out at 0.7 to 1.4 times their measured conductivities, but Cr₂O₃ at 3.4 times.", "The heat capacity is 3.47 MJ/(m³ K). In displacements as large as classical thermal motion's, the cubic forces are 16% of the harmonic ones. The strongest bonds set that figure, which says little of a loosely held atom. Over all the modes, most of which carry little heat, the phonons' widths are on average 1.5% of their frequencies. Four-phonon collisions make 7% of the scattering of those that carry the heat.", "Half of the heat is carried by phonons below 65 cm⁻¹, and nine tenths below 310, in a spectrum that reaches 1124. Half is carried by free paths of over 59 nm, in modes that hold 0.32% of the heat capacity. Half is carried by phonons that are faster than 3.4 km/s, and half by those that live longer than 19 ps. These medians follow whichever modes still carry the heat, so more scattering can raise them.", "By frequency, in steps of 100 cm⁻¹ from zero, the shares of the heat are 64, 20, 5, 3, 2 and 2%, with 4% above 600. By branch, counted from the lowest at each wavevector, the first 6 carry 29, 25, 9, 0, 0 and 0%, and the other 120 together 36%.", "These are the 8 modes with the largest shares of the heat on this mesh of 126 wavevectors, each with its number of equivalent wavevectors, its frequency, speed and lifetime, and their joint share: branch 2 at q = (1/3, 0, 0), ×4, 38 cm⁻¹, 3.9 km/s, 46 ps, 7.7%; branch 1 at q = (1/3, 0, 1/7), ×8, 49 cm⁻¹, 3.6 km/s, 32 ps, 7.4%; branch 1 at q = (1/3, 0, 0), ×4, 35 cm⁻¹, 3.5 km/s, 54 ps, 7.3%; branch 2 at q = (1/3, 0, 1/7), ×8, 55 cm⁻¹, 3.7 km/s, 21 ps, 5.2%; branch 2 at q = (0, 0, 1/7), ×2, 35 cm⁻¹, 4.1 km/s, 64 ps, 4.9%; branch 1 at q = (0, 0, 1/7), ×2, 35 cm⁻¹, 4.1 km/s, 64 ps, 4.9%; branch 3 at q = (1/3, 0, 0), ×4, 70 cm⁻¹, 4.6 km/s, 19 ps, 4.5%; branch 1 at q = (1/3, 1/3, 0), ×4, 53 cm⁻¹, 3.5 km/s, 28 ps, 3.2%. The modes nearest Γ also stand for the longer waves that the mesh misses, so their shares, and those of the lowest frequencies, depend on the mesh.", "It would be 7% higher without four-phonon scattering, 1% higher with one isotope of each element, and 1% higher by relaxation times. Tunnelling between modes gives 17% of it, or 1.1 W/(m K), which is left out of the shares of the heat above. Our own correction for the longest sound waves, which phono3py's mesh samples poorly, gives 17% of the conductivity. In grains of 100 nm, whose walls scatter every phonon, it is 4.49 W/(m K), or 67% as much. That includes 1.1 W/(m K) of tunnelling, which was calculated again with the walls' scattering added to the modes' widths. Of the heat in those grains, tunnelling aside, half is carried below 109 cm⁻¹ and nine tenths below 500, and the lowest three branches carry 43%. With tunnelling, the conductivity within such a grain is 4.23 W/(m K) along a, 4.23 along b and 5.00 along c. Tunnelling isn't calculated again for the mean values without four-phonon scattering and with one isotope of each element, but is held at 1.1 W/(m K).", "By the fitted force constants, the lowest optical mode at Γ is 77 cm⁻¹, moving the atoms mostly perpendicular to c, with 92% of its kinetic energy on Ag (90% on Ag2); and the lowest mode of the waves that double the cell, at the zone-boundary point q = (0, 0, 1) ≡ (1, 0, 0), is 70 cm⁻¹, with 66% of its kinetic energy on Ag (65% on Ag2) and 27% on O. A mode can be low because its atoms are heavy, so these shares needn't show which atom is held most loosely.", "A separate calculation of its harmonic spectrum, by frozen waves, found no imaginary mode at its own wavevectors.", "The remaining notes are on the crystal's structure and ground state.", "The magnetic order is undecided, since the lowest states are too close to rank with confidence.", "Without a U, the gap in r²SCAN of a compound with moments on an open d shell can be several times too narrow."]}, "run_times": {"this_property": ["Drawing of randomly displaced supercells: 3 s on 4 vCPUs (AMD EPYC).", "r²SCAN single point, 38 runs (spin-polarised): from 23 s (126 atoms, 4 k-points) to 3.0 min (210 atoms, 6 k-points) on 16 vCPUs (AMD EPYC), summing to 42 min.", "r²SCAN single point, 2 runs (168 atoms, 4 k-points, spin-polarised): 3.6 to 4.1 min each on 16 vCPUs (AMD EPYC).", "PBEsol+U single point, 2 runs (42 atoms, 24 k-points, spin-polarised): 45 to 46 s each on 4 vCPUs (AMD EPYC).", "PBEsol+U single point, 2 runs (42 atoms, spin-polarised): 41 s (160 k-points) and 44 s (192 k-points) on 16 vCPUs (AMD EPYC).", "PBEsol+U search for the lowest filling of the orbitals (42 atoms, 3×3×3 k-mesh, spin-polarised, light settings): 57 s on 4 vCPUs (AMD EPYC).", "PBEsol+U relaxation (42 atoms, 45 k-points, spin-polarised, 5 steps): 25 s on 16 vCPUs (AMD EPYC).", "PBEsol+U single point with band energies, 2 runs (42 atoms, 160 k-points, spin-polarised): 42 s (bands at 9 k-points) and 82 s (bands at 61 k-points) on 16 vCPUs (AMD EPYC).", "PBEsol+U DFPT permittivity and Born charges with their ground state (42 atoms, 160 k-points, further k-points of its own for the field's response, spin-polarised): 3.8 min on 16 vCPUs (AMD EPYC).", "phono3py and FourPhonon, phonon Boltzmann transport with three-phonon scattering and randomly sampled four-phonon processes, after a fit of force constants to given forces (42 atoms, 126 three-phonon q-points): 6.2 min on 16 vCPUs (AMD EPYC).", "Together these used 17 vCPU-hours."]}}